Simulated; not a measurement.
{"material": "amorphous Al₀.₇Si₀.₃O₁.₆₅ on 4H-SiC", "family": "amorphous insulators on GaN and silicon carbide", "design": {"channel": "4H-SiC", "host": "Al", "guest": "Si", "share": 0.3, "nitrogen": 0}, "what": "one periodic stack of amorphous Al₀.₇Si₀.₃O₁.₆₅ and 4H-SiC(0001), with two interfaces", "formula": "Al30C120H24O83Si133", "method": "Quenched from the melt with the learned potential PET-MAD, and partly relaxed in r²SCAN with the channel's inner planes held. The barriers use this stack's line-up, HSE06 edges for the channel, and dielectric-dependent PBE0 edges for the vibrating glass. The channel is two mirrored halves, whose backs are capped with hydrogen and face each other across a gap.", "check_against_measurements": {"summary": "Barriers for holes were compared with 18 photoemission values from three groups, mostly of simple oxides on GaN. A change of insulator within one group's values was 0.63 eV off, against 1.03 eV for predicting no change, but among the metal oxides alone it was hardly better than predicting no change. Barriers for electrons failed the same check (1.6 eV off, no better than no change), and oxynitrides, the interface's own dipole and the other properties are unchecked.", "properties": {"barrier for holes": {"bar": "missed, with an error in a change of 0.63 eV, where 0.5 was allowed and predicting no change gives 1.03", "least_change_taken_as_resolved": "0.65 eV"}}, "failed": {"barrier for electrons": "an error in a change of 1.63 eV, against a bar of 0.50 and 1.60 for predicting no change"}}, "caveats": ["The hybrid's gaps of these glasses can miss those of real films by about 2 eV either way. Silica's is 9.9 eV against a measured 8.9 (Afanas'ev and Stesmans, 2000), and MgO's barriers on GaN are 2.3 eV for holes and 0.1 for electrons, against a measured 1.2 and 2.8 (Supardan and colleagues, 2019)."], "caution": "Some of these results are doubtful; see the notes after them.", "against_photoemission": "This very pair wasn't compared. In the check's Al₂O₃ on 4H-SiC, the insulator's conduction edge over the channel's valence edge is 0.82 eV below one group's measured value, and the barrier for holes is 0.71 eV above one group's measured value. This design may miss by another amount.", "quench_ps": 13.8, "barriers_ev": {"electrons": 1.549, "holes": 3.182}, "r2scan_gap_at_one_k_point_ev": 2.964, "largest_force_left_ev_angstrom": 0.111, "structure_from_learned_potential": {"lattice_angstrom": [[9.228, 5.328, 0.0], [-9.228, 5.328, 0.0], [0.0, 0.0, 46.29]], "sites_fractional": [["Si", 0.0026, 0.5031, 0.5898], ["Si", 0.1672, 0.834, 0.5903], ["Si", 0.9995, 0.0033, 0.5929], ["Si", 0.1704, 0.3416, 0.5956], ["Si", 0.3418, 0.6748, 0.5922], ["Si", 0.341, 0.1733, 0.5942], ["Si", 0.507, 0.5026, 0.5938], ["Si", 0.6692, 0.8362, 0.5911], ["Si", 0.4995, 0.0046, 0.5921], ["Si", 0.6711, 0.3369, 0.5914], ["Si", 0.8356, 0.6686, 0.5908], ["Si", 0.8313, 0.1654, 0.5916], ["C", 0.1719, 0.6691, 0.5775], ["C", 0.3322, 0.0034, 0.5787], ["C", 0.1695, 0.1718, 0.5816], ["C", 0.3381, 0.5031, 0.5804], ["C", 0.5053, 0.8397, 0.5781], ["C", 0.503, 0.3373, 0.5784], ["C", 0.6686, 0.6688, 0.579], ["C", 0.8352, 0.0017, 0.5775], ["C", 0.6683, 0.1688, 0.5782], ["C", 0.8363, 0.5037, 0.5771], ["C", 0.0007, 0.8375, 0.5783], ["C", 0.0017, 0.334, 0.5798], ["Si", 0.168, 0.6672, 0.5372], ["Si", 0.3331, 0.0011, 0.5378], ["Si", 0.1674, 0.1681, 0.539], ["Si", 0.334, 0.4997, 0.5386], ["Si", 0.5009, 0.8347, 0.5376], ["Si", 0.5, 0.334, 0.5379], ["Si", 0.6665, 0.6665, 0.5377], ["Si", 0.8334, 0.0001, 0.5373], ["Si", 0.6668, 0.1668, 0.5376], ["Si", 0.8335, 0.5006, 0.537], ["Si", 1.0, 0.8344, 0.5374], ["Si", 0.0006, 0.3331, 0.5381], ["C", 0.1667, 0.5, 0.5241], ["C", 0.3333, 0.8333, 0.5241], ["C", 0.1667, 1.0, 0.5241], ["C", 0.3333, 0.3333, 0.5241], ["C", 0.5, 0.6667, 0.5241], ["C", 0.5, 0.1667, 0.5241], ["C", 0.6667, 0.5, 0.5241], ["C", 0.8333, 0.8333, 0.5241], ["C", 0.6667, 1.0, 0.5241], ["C", 0.8333, 0.3333, 0.5241], ["C", 0.0, 0.6667, 0.5241], ["C", 0.0, 0.1667, 0.5241], ["Si", 0.1667, 0.5, 0.4832], ["Si", 0.3333, 0.8333, 0.4832], ["Si", 0.1667, 1.0, 0.4832], ["Si", 0.3333, 0.3333, 0.4832], ["Si", 0.5, 0.6667, 0.4832], ["Si", 0.5, 0.1667, 0.4832], ["Si", 0.6667, 0.5, 0.4832], ["Si", 0.8333, 0.8333, 0.4832], ["Si", 0.6667, 1.0, 0.4832], ["Si", 0.8333, 0.3333, 0.4832], ["Si", 0.0, 0.6667, 0.4832], ["Si", 0.0, 0.1667, 0.4832], ["C", 0.1667, 0.6667, 0.4696], ["C", 0.3333, 0.0, 0.4696], ["C", 0.1667, 0.1667, 0.4696], ["C", 0.3333, 0.5, 0.4696], ["C", 0.5, 0.8333, 0.4696], ["C", 0.5, 0.3333, 0.4696], ["C", 0.6667, 0.6667, 0.4696], ["C", 0.8333, 0.0, 0.4696], ["C", 0.6667, 0.1667, 0.4696], ["C", 0.8333, 0.5, 0.4696], ["C", 0.0, 0.8333, 0.4696], ["C", 0.0, 0.3333, 0.4696], ["Si", 0.1667, 0.6667, 0.4288], ["Si", 0.3333, 0.0, 0.4288], ["Si", 0.1667, 0.1667, 0.4288], ["Si", 0.3333, 0.5, 0.4288], ["Si", 0.5, 0.8333, 0.4288], ["Si", 0.5, 0.3333, 0.4288], ["Si", 0.6667, 0.6667, 0.4288], ["Si", 0.8333, 0.0, 0.4288], ["Si", 0.6667, 0.1667, 0.4288], ["Si", 0.8333, 0.5, 0.4288], ["Si", 0.0, 0.8333, 0.4288], ["Si", 0.0, 0.3333, 0.4288], ["C", 1.0, 0.5, 0.4154], ["C", 0.1667, 0.8333, 0.4154], ["C", 0.0, 0.0, 0.4154], ["C", 0.1667, 0.3333, 0.4154], ["C", 0.3333, 0.6667, 0.4154], ["C", 0.3333, 0.1667, 0.4154], ["C", 0.5, 0.5, 0.4154], ["C", 0.6667, 0.8333, 0.4154], ["C", 0.5, 1.0, 0.4154], ["C", 0.6667, 0.3333, 0.4154], ["C", 0.8333, 0.6667, 0.4154], ["C", 0.8333, 0.1667, 0.4154], ["Si", 1.0, 0.5, 0.3744], ["Si", 0.1667, 0.8333, 0.3744], ["Si", 0.0, 0.0, 0.3744], ["Si", 0.1667, 0.3333, 0.3744], ["Si", 0.3333, 0.6667, 0.3744], ["Si", 0.3333, 0.1667, 0.3744], ["Si", 0.5, 0.5, 0.3744], ["Si", 0.6667, 0.8333, 0.3744], ["Si", 0.5, 1.0, 0.3744], ["Si", 0.6667, 0.3333, 0.3744], ["Si", 0.8333, 0.6667, 0.3744], ["Si", 0.8333, 0.1667, 0.3744], ["C", 0.1667, 0.6667, 0.3608], ["C", 0.3333, 0.0, 0.3608], ["C", 0.1667, 0.1667, 0.3608], ["C", 0.3333, 0.5, 0.3608], ["C", 0.5, 0.8333, 0.3608], ["C", 0.5, 0.3333, 0.3608], ["C", 0.6667, 0.6667, 0.3608], ["C", 0.8333, 0.0, 0.3608], ["C", 0.6667, 0.1667, 0.3608], ["C", 0.8333, 0.5, 0.3608], ["C", 0.0, 0.8333, 0.3608], ["C", 0.0, 0.3333, 0.3608], ["H", 0.1667, 0.6667, 0.3377], ["H", 0.3333, 0.0, 0.3377], ["H", 0.1667, 0.1667, 0.3377], ["H", 0.3333, 0.5, 0.3377], ["H", 0.5, 0.8333, 0.3377], ["H", 0.5, 0.3333, 0.3377], ["H", 0.6667, 0.6667, 0.3377], ["H", 0.8333, 0.0, 0.3377], ["H", 0.6667, 0.1667, 0.3377], ["H", 0.8333, 0.5, 0.3377], ["H", 0.0, 0.8333, 0.3377], ["H", 0.0, 0.3333, 0.3377], ["Si", 0.0029, 0.5098, 0.9988], ["Si", 0.1684, 0.8431, 0.0009], ["Si", 0.9977, 0.9992, 0.0012], ["Si", 0.1696, 0.3332, 0.9996], ["Si", 0.3304, 0.6681, 0.9989], ["Si", 0.3365, 0.1707, 0.0021], ["Si", 0.4992, 0.5004, 0.0001], ["Si", 0.6684, 0.8363, 0.9979], ["Si", 0.4983, 0.0041, 1.0], ["Si", 0.6653, 0.3334, 0.9998], ["Si", 0.8343, 0.669, 0.0005], ["Si", 0.8267, 0.1662, 0.9999], ["C", 0.1684, 0.6738, 0.0134], ["C", 0.3347, 0.0042, 0.0145], ["C", 0.1662, 0.1665, 0.0138], ["C", 0.3324, 0.5024, 0.0133], ["C", 0.4996, 0.8349, 0.0116], ["C", 0.5009, 0.3365, 0.0145], ["C", 0.6651, 0.6683, 0.0126], ["C", 0.8331, 0.0026, 0.0137], ["C", 0.6647, 0.1673, 0.0143], ["C", 0.8335, 0.5008, 0.0131], ["C", 0.0007, 0.8361, 0.0148], ["C", 0.0004, 0.3362, 0.0109], ["Si", 0.167, 0.668, 0.0543], ["Si", 0.3336, 0.0006, 0.055], ["Si", 0.1665, 0.1666, 0.0547], ["Si", 0.3332, 0.5008, 0.0542], ["Si", 0.5002, 0.8335, 0.0535], ["Si", 0.5005, 0.3341, 0.0548], ["Si", 0.6661, 0.667, 0.0539], ["Si", 0.833, 0.0002, 0.0543], ["Si", 0.6664, 0.1666, 0.0546], ["Si", 0.8335, 0.4999, 0.054], ["Si", 0.0002, 0.8337, 0.0549], ["Si", 0.0001, 0.334, 0.0535], ["C", 0.1667, 0.5, 0.0679], ["C", 0.3333, 0.8333, 0.0679], ["C", 0.1667, 1.0, 0.0679], ["C", 0.3333, 0.3333, 0.0679], ["C", 0.5, 0.6667, 0.0679], ["C", 0.5, 0.1667, 0.0679], ["C", 0.6667, 0.5, 0.0679], ["C", 0.8333, 0.8333, 0.0679], ["C", 0.6667, 1.0, 0.0679], ["C", 0.8333, 0.3333, 0.0679], ["C", 0.0, 0.6667, 0.0679], ["C", 0.0, 0.1667, 0.0679], ["Si", 0.1667, 0.5, 0.1088], ["Si", 0.3333, 0.8333, 0.1088], ["Si", 0.1667, 1.0, 0.1088], ["Si", 0.3333, 0.3333, 0.1088], ["Si", 0.5, 0.6667, 0.1088], ["Si", 0.5, 0.1667, 0.1088], ["Si", 0.6667, 0.5, 0.1088], ["Si", 0.8333, 0.8333, 0.1088], ["Si", 0.6667, 1.0, 0.1088], ["Si", 0.8333, 0.3333, 0.1088], ["Si", 0.0, 0.6667, 0.1088], ["Si", 0.0, 0.1667, 0.1088], ["C", 0.1667, 0.6667, 0.1224], ["C", 0.3333, 0.0, 0.1224], ["C", 0.1667, 0.1667, 0.1224], ["C", 0.3333, 0.5, 0.1224], ["C", 0.5, 0.8333, 0.1224], ["C", 0.5, 0.3333, 0.1224], ["C", 0.6667, 0.6667, 0.1224], ["C", 0.8333, 0.0, 0.1224], ["C", 0.6667, 0.1667, 0.1224], ["C", 0.8333, 0.5, 0.1224], ["C", 0.0, 0.8333, 0.1224], ["C", 0.0, 0.3333, 0.1224], ["Si", 0.1667, 0.6667, 0.1632], ["Si", 0.3333, 0.0, 0.1632], ["Si", 0.1667, 0.1667, 0.1632], ["Si", 0.3333, 0.5, 0.1632], ["Si", 0.5, 0.8333, 0.1632], ["Si", 0.5, 0.3333, 0.1632], ["Si", 0.6667, 0.6667, 0.1632], ["Si", 0.8333, 0.0, 0.1632], ["Si", 0.6667, 0.1667, 0.1632], ["Si", 0.8333, 0.5, 0.1632], ["Si", 0.0, 0.8333, 0.1632], ["Si", 0.0, 0.3333, 0.1632], ["C", 1.0, 0.5, 0.1767], ["C", 0.1667, 0.8333, 0.1767], ["C", 0.0, 0.0, 0.1767], ["C", 0.1667, 0.3333, 0.1767], ["C", 0.3333, 0.6667, 0.1767], ["C", 0.3333, 0.1667, 0.1767], ["C", 0.5, 0.5, 0.1767], ["C", 0.6667, 0.8333, 0.1767], ["C", 0.5, 1.0, 0.1767], ["C", 0.6667, 0.3333, 0.1767], ["C", 0.8333, 0.6667, 0.1767], ["C", 0.8333, 0.1667, 0.1767], ["Si", 1.0, 0.5, 0.2176], ["Si", 0.1667, 0.8333, 0.2176], ["Si", 0.0, 0.0, 0.2176], ["Si", 0.1667, 0.3333, 0.2176], ["Si", 0.3333, 0.6667, 0.2176], ["Si", 0.3333, 0.1667, 0.2176], ["Si", 0.5, 0.5, 0.2176], ["Si", 0.6667, 0.8333, 0.2176], ["Si", 0.5, 1.0, 0.2176], ["Si", 0.6667, 0.3333, 0.2176], ["Si", 0.8333, 0.6667, 0.2176], ["Si", 0.8333, 0.1667, 0.2176], ["C", 0.1667, 0.6667, 0.2312], ["C", 0.3333, 0.0, 0.2312], ["C", 0.1667, 0.1667, 0.2312], ["C", 0.3333, 0.5, 0.2312], ["C", 0.5, 0.8333, 0.2312], ["C", 0.5, 0.3333, 0.2312], ["C", 0.6667, 0.6667, 0.2312], ["C", 0.8333, 0.0, 0.2312], ["C", 0.6667, 0.1667, 0.2312], ["C", 0.8333, 0.5, 0.2312], ["C", 0.0, 0.8333, 0.2312], ["C", 0.0, 0.3333, 0.2312], ["H", 0.1667, 0.6667, 0.2543], ["H", 0.3333, 0.0, 0.2543], ["H", 0.1667, 0.1667, 0.2543], ["H", 0.3333, 0.5, 0.2543], ["H", 0.5, 0.8333, 0.2543], ["H", 0.5, 0.3333, 0.2543], ["H", 0.6667, 0.6667, 0.2543], ["H", 0.8333, 0.0, 0.2543], ["H", 0.6667, 0.1667, 0.2543], ["H", 0.8333, 0.5, 0.2543], ["H", 0.0, 0.8333, 0.2543], ["H", 0.0, 0.3333, 0.2543], ["O", 0.8543, 0.1634, 0.8087], ["Si", 0.9989, 0.6617, 0.6372], ["O", 0.6223, 0.3133, 0.7987], ["O", 0.8448, 0.893, 0.7974], ["Al", 0.6391, 0.6222, 0.6616], ["Al", 0.8839, 0.6594, 0.6984], ["Si", 0.2843, 0.1782, 0.8949], ["O", 0.2245, 0.0418, 0.9171], ["Al", 0.3412, 0.0189, 0.9419], ["O", 0.2485, 0.0662, 0.7206], ["O", 0.3691, 0.192, 0.6291], ["Al", 0.9144, 0.0422, 0.8189], ["O", 0.8625, 0.0542, 0.8542], ["Si", 0.0689, 0.7272, 0.8963], ["O", 0.8523, 0.6672, 0.6272], ["O", 0.1616, 0.6688, 0.8322], ["Si", 0.8249, 0.9971, 0.6406], ["Al", 0.4011, 0.7337, 0.6622], ["Al", 0.6629, 0.5861, 0.7547], ["Si", 0.5017, 0.0944, 0.879], ["O", 0.6973, 0.1848, 0.7093], ["O", 0.6573, 0.1747, 0.864], ["O", 0.6537, 0.3152, 0.9656], ["O", 0.9092, 0.0662, 0.9152], ["O", 0.2864, 0.3904, 0.6846], ["O", 0.9902, 0.054, 0.7182], ["O", 0.7075, 0.9664, 0.7263], ["O", 0.3105, 0.6575, 0.9633], ["Si", 0.2026, 0.9082, 0.7067], ["Al", 0.2541, 0.8531, 0.8463], ["O", 0.4055, 0.1769, 0.874], ["O", 0.0113, 0.3488, 0.6784], ["O", 0.3639, 0.6933, 0.6263], ["O", 0.3708, 0.1737, 0.7783], ["O", 0.5152, 0.2013, 0.675], ["O", 0.7992, 0.1433, 0.9643], ["O", 0.5108, 0.6649, 0.6766], ["Al", 0.8383, 0.01, 0.9483], ["O", 0.9895, 0.7541, 0.7868], ["O", 0.3615, 0.6367, 0.7286], ["O", 0.7921, 0.9916, 0.675], ["O", 0.0881, 0.5682, 0.7283], ["O", 0.7938, 0.2958, 0.918], ["O", 0.0812, 0.0018, 0.7657], ["Al", 0.6388, 0.3188, 0.7026], ["O", 0.8765, 0.3922, 0.8289], ["Si", 0.1723, 0.4087, 0.6649], ["Al", 0.4166, 0.3496, 0.7512], ["Al", 0.8233, 0.9031, 0.7106], ["O", 0.6356, 0.4645, 0.6762], ["O", 0.1909, 0.7337, 0.9207], ["O", 0.9585, 0.7546, 0.9145], ["O", 0.9715, 0.9999, 0.6288], ["O", 0.5851, 0.0887, 0.7664], ["Si", 0.5371, 0.2052, 0.7716], ["O", 0.5146, 0.4828, 0.7788], ["O", 0.1651, 0.2002, 0.8742], ["O", 0.5351, 0.5056, 0.6297], ["Si", 0.1689, 0.5994, 0.9421], ["Si", 0.3412, 0.3297, 0.951], ["O", 0.7862, 0.7449, 0.6873], ["O", 0.4896, 0.9156, 0.6757], ["O", 0.1249, 0.4628, 0.9216], ["O", 0.0012, 0.5205, 0.625], ["Al", 0.9776, 0.143, 0.8833], ["O", 0.2354, 0.9192, 0.8122], ["O", 0.4158, 0.9362, 0.8645], ["Al", 0.9147, 0.4788, 0.7483], ["Si", 0.2591, 0.6959, 0.7391], ["Al", 0.209, 0.2936, 0.836], ["Al", 0.1329, 0.7208, 0.7963], ["O", 0.0273, 0.5419, 0.964], ["O", 0.1393, 0.8066, 0.6254], ["O", 0.1952, 0.3215, 0.9646], ["O", 0.2589, 0.725, 0.7725], ["O", 0.7823, 0.5203, 0.763], ["O", 0.0328, 0.8025, 0.7152], ["Si", 0.1371, 0.1081, 0.7351], ["Al", 0.0499, 0.4925, 0.8479], ["O", 0.8545, 0.6876, 0.9665], ["O", 0.9718, 0.3094, 0.8726], ["O", 0.4782, 0.4724, 0.9648], ["O", 0.1177, 0.3898, 0.8242], ["O", 0.174, 0.879, 0.9651], ["O", 0.8217, 0.1365, 0.627], ["Al", 0.5476, 0.4357, 0.814], ["O", 0.6886, 0.855, 0.9631], ["O", 0.1124, 0.1233, 0.817], ["O", 0.2214, 0.5881, 0.673], ["O", 0.8028, 0.7741, 0.7468], ["Al", 0.9649, 0.3444, 0.7968], ["O", 0.5047, 0.0915, 0.9158], ["Al", 0.8094, 0.2032, 0.846], ["O", 0.9886, 0.6332, 0.6715], ["Al", 0.6632, 0.1915, 0.942], ["O", 0.4854, 0.0205, 0.9648], ["O", 0.2436, 0.932, 0.6733], ["O", 0.294, 0.8419, 0.7218], ["Al", 0.9952, 0.8301, 0.9482], ["O", 0.6754, 0.3432, 0.6259], ["O", 0.2317, 0.2746, 0.7449], ["Al", 0.5339, 0.3316, 0.6472], ["Al", 0.4164, 0.0288, 0.6588], ["O", 0.5462, 0.2879, 0.7396], ["O", 0.7238, 0.5621, 0.8222], ["O", 0.3423, 0.1814, 0.9653], ["Al", 0.2103, 0.0544, 0.797], ["O", 0.8824, 0.2966, 0.7582], ["O", 0.5268, 0.5085, 0.7267], ["O", 0.6887, 0.8428, 0.6275], ["O", 0.1725, 0.3621, 0.6312], ["Al", 0.7337, 0.1312, 0.7442], ["Al", 0.6562, 0.0182, 0.693], ["Al", 0.4093, 0.5416, 0.7054], ["O", 0.9836, 0.985, 0.9648], ["Al", 0.9574, 0.3995, 0.9044], ["O", 0.1304, 0.8421, 0.8711], ["Al", 0.8065, 0.4863, 0.8027], ["Al", 0.039, 0.515, 0.691], ["O", 0.0058, 0.5599, 0.882], ["Si", 0.9233, 0.8466, 0.774], ["O", 0.3887, 0.3671, 0.8322], ["O", 0.8356, 0.4757, 0.7114], ["O", 0.3485, 0.3199, 0.9167], ["O", 0.9919, 0.522, 0.7858], ["O", 0.4856, 0.0071, 0.6263]]}, "structure_after_r2scan": {"lattice_angstrom": [[9.228, 5.328, 0.0], [-9.228, 5.328, 0.0], [0.0, 0.0, 46.29]], "sites_fractional": [["Si", 0.001, 0.4993, 0.5895], ["Si", 0.1649, 0.8301, 0.5905], ["Si", 0.9977, 1.0, 0.5926], ["Si", 0.1684, 0.3371, 0.5949], ["Si", 0.3391, 0.6706, 0.5922], ["Si", 0.3382, 0.1703, 0.5938], ["Si", 0.5053, 0.4988, 0.5937], ["Si", 0.6669, 0.8329, 0.5907], ["Si", 0.4969, 0.0006, 0.5922], ["Si", 0.6691, 0.3329, 0.5914], ["Si", 0.834, 0.6652, 0.5909], ["Si", 0.8293, 0.1618, 0.5916], ["C", 0.1704, 0.6663, 0.5775], ["C", 0.3301, 1.0, 0.5788], ["C", 0.1672, 0.1683, 0.5812], ["C", 0.3365, 0.4999, 0.5804], ["C", 0.5027, 0.8362, 0.5781], ["C", 0.5018, 0.3343, 0.5782], ["C", 0.6673, 0.6658, 0.5791], ["C", 0.8335, 0.9988, 0.5774], ["C", 0.6663, 0.1653, 0.5783], ["C", 0.8344, 0.5003, 0.5772], ["C", 0.9991, 0.8345, 0.5784], ["C", 0.9998, 0.3306, 0.5796], ["Si", 0.168, 0.6668, 0.5373], ["Si", 0.3326, 0.0002, 0.5379], ["Si", 0.167, 0.1672, 0.5388], ["Si", 0.3339, 0.4993, 0.5386], ["Si", 0.5006, 0.8342, 0.5376], ["Si", 0.4998, 0.3335, 0.5379], ["Si", 0.6664, 0.666, 0.5377], ["Si", 0.8332, 0.9997, 0.5372], ["Si", 0.6665, 0.1661, 0.5377], ["Si", 0.833, 0.5, 0.5371], ["Si", 0.9997, 0.834, 0.5375], ["Si", 0.0001, 0.3324, 0.538], ["C", 0.1667, 0.5, 0.5241], ["C", 0.3333, 0.8333, 0.5241], ["C", 0.1667, 1.0, 0.5241], ["C", 0.3333, 0.3333, 0.5241], ["C", 0.5, 0.6667, 0.5241], ["C", 0.5, 0.1667, 0.5241], ["C", 0.6667, 0.5, 0.5241], ["C", 0.8333, 0.8333, 0.5241], ["C", 0.6667, 1.0, 0.5241], ["C", 0.8333, 0.3333, 0.5241], ["C", 0.0, 0.6667, 0.5241], ["C", 0.0, 0.1667, 0.5241], ["Si", 0.1667, 0.5, 0.4832], ["Si", 0.3333, 0.8333, 0.4832], ["Si", 0.1667, 1.0, 0.4832], ["Si", 0.3333, 0.3333, 0.4832], ["Si", 0.5, 0.6667, 0.4832], ["Si", 0.5, 0.1667, 0.4832], ["Si", 0.6667, 0.5, 0.4832], ["Si", 0.8333, 0.8333, 0.4832], ["Si", 0.6667, 1.0, 0.4832], ["Si", 0.8333, 0.3333, 0.4832], ["Si", 0.0, 0.6667, 0.4832], ["Si", 0.0, 0.1667, 0.4832], ["C", 0.1667, 0.6667, 0.4696], ["C", 0.3333, 0.0, 0.4696], ["C", 0.1667, 0.1667, 0.4696], ["C", 0.3333, 0.5, 0.4696], ["C", 0.5, 0.8333, 0.4696], ["C", 0.5, 0.3333, 0.4696], ["C", 0.6667, 0.6667, 0.4696], ["C", 0.8333, 0.0, 0.4696], ["C", 0.6667, 0.1667, 0.4696], ["C", 0.8333, 0.5, 0.4696], ["C", 0.0, 0.8333, 0.4696], ["C", 0.0, 0.3333, 0.4696], ["Si", 0.1667, 0.6667, 0.4288], ["Si", 0.3333, 0.0, 0.4288], ["Si", 0.1667, 0.1667, 0.4288], ["Si", 0.3333, 0.5, 0.4288], ["Si", 0.5, 0.8333, 0.4288], ["Si", 0.5, 0.3333, 0.4288], ["Si", 0.6667, 0.6667, 0.4288], ["Si", 0.8333, 0.0, 0.4288], ["Si", 0.6667, 0.1667, 0.4288], ["Si", 0.8333, 0.5, 0.4288], ["Si", 0.0, 0.8333, 0.4288], ["Si", 0.0, 0.3333, 0.4288], ["C", 1.0, 0.5, 0.4154], ["C", 0.1667, 0.8333, 0.4154], ["C", 0.0, 0.0, 0.4154], ["C", 0.1667, 0.3333, 0.4154], ["C", 0.3333, 0.6667, 0.4154], ["C", 0.3333, 0.1667, 0.4154], ["C", 0.5, 0.5, 0.4154], ["C", 0.6667, 0.8333, 0.4154], ["C", 0.5, 1.0, 0.4154], ["C", 0.6667, 0.3333, 0.4154], ["C", 0.8333, 0.6667, 0.4154], ["C", 0.8333, 0.1667, 0.4154], ["Si", 1.0, 0.5, 0.3744], ["Si", 0.1667, 0.8333, 0.3744], ["Si", 0.0, 0.0, 0.3744], ["Si", 0.1667, 0.3333, 0.3744], ["Si", 0.3333, 0.6667, 0.3744], ["Si", 0.3333, 0.1667, 0.3744], ["Si", 0.5, 0.5, 0.3744], ["Si", 0.6667, 0.8333, 0.3744], ["Si", 0.5, 1.0, 0.3744], ["Si", 0.6667, 0.3333, 0.3744], ["Si", 0.8333, 0.6667, 0.3744], ["Si", 0.8333, 0.1667, 0.3744], ["C", 0.1667, 0.6667, 0.3608], ["C", 0.3333, 0.0, 0.3608], ["C", 0.1667, 0.1667, 0.3608], ["C", 0.3333, 0.5, 0.3608], ["C", 0.5, 0.8333, 0.3608], ["C", 0.5, 0.3333, 0.3608], ["C", 0.6667, 0.6667, 0.3608], ["C", 0.8333, 0.0, 0.3608], ["C", 0.6667, 0.1667, 0.3608], ["C", 0.8333, 0.5, 0.3608], ["C", 0.0, 0.8333, 0.3608], ["C", 0.0, 0.3333, 0.3608], ["H", 0.1667, 0.6667, 0.3377], ["H", 0.3333, 0.0, 0.3377], ["H", 0.1667, 0.1667, 0.3377], ["H", 0.3333, 0.5, 0.3377], ["H", 0.5, 0.8333, 0.3377], ["H", 0.5, 0.3333, 0.3377], ["H", 0.6667, 0.6667, 0.3377], ["H", 0.8333, 0.0, 0.3377], ["H", 0.6667, 0.1667, 0.3377], ["H", 0.8333, 0.5, 0.3377], ["H", 0.0, 0.8333, 0.3377], ["H", 0.0, 0.3333, 0.3377], ["Si", 0.0009, 0.5061, 0.999], ["Si", 0.1671, 0.8394, 0.001], ["Si", 0.997, 0.9963, 0.0013], ["Si", 0.1685, 0.3305, 0.9996], ["Si", 0.3283, 0.6645, 0.9988], ["Si", 0.3352, 0.1678, 0.0021], ["Si", 0.4979, 0.4973, 0.9999], ["Si", 0.6663, 0.8328, 0.9981], ["Si", 0.4979, 0.0016, 0.0003], ["Si", 0.6647, 0.3309, 0.9998], ["Si", 0.833, 0.6663, 0.0005], ["Si", 0.8262, 0.1636, 0.0002], ["C", 0.167, 0.6708, 0.0134], ["C", 0.3334, 0.0014, 0.0144], ["C", 0.1651, 0.1639, 0.0138], ["C", 0.3317, 0.5003, 0.0131], ["C", 0.4977, 0.8319, 0.0115], ["C", 0.5002, 0.334, 0.0144], ["C", 0.6638, 0.6653, 0.0125], ["C", 0.8322, 0.9999, 0.0137], ["C", 0.6643, 0.1651, 0.0144], ["C", 0.8321, 0.4985, 0.0131], ["C", 0.9999, 0.8336, 0.0148], ["C", 0.9995, 0.3337, 0.0109], ["Si", 0.1667, 0.6676, 0.0542], ["Si", 0.3334, 0.0002, 0.0549], ["Si", 0.1661, 0.166, 0.0546], ["Si", 0.3331, 0.5003, 0.0541], ["Si", 0.4996, 0.8328, 0.0535], ["Si", 0.5005, 0.3337, 0.0547], ["Si", 0.6657, 0.6662, 0.0538], ["Si", 0.8329, 0.9998, 0.0544], ["Si", 0.6662, 0.1662, 0.0546], ["Si", 0.8332, 0.4995, 0.054], ["Si", 0.0002, 0.8333, 0.0549], ["Si", 0.9999, 0.3334, 0.0535], ["C", 0.1667, 0.5, 0.0679], ["C", 0.3333, 0.8333, 0.0679], ["C", 0.1667, 1.0, 0.0679], ["C", 0.3333, 0.3333, 0.0679], ["C", 0.5, 0.6667, 0.0679], ["C", 0.5, 0.1667, 0.0679], ["C", 0.6667, 0.5, 0.0679], ["C", 0.8333, 0.8333, 0.0679], ["C", 0.6667, 1.0, 0.0679], ["C", 0.8333, 0.3333, 0.0679], ["C", 0.0, 0.6667, 0.0679], ["C", 0.0, 0.1667, 0.0679], ["Si", 0.1667, 0.5, 0.1088], ["Si", 0.3333, 0.8333, 0.1088], ["Si", 0.1667, 1.0, 0.1088], ["Si", 0.3333, 0.3333, 0.1088], ["Si", 0.5, 0.6667, 0.1088], ["Si", 0.5, 0.1667, 0.1088], ["Si", 0.6667, 0.5, 0.1088], ["Si", 0.8333, 0.8333, 0.1088], ["Si", 0.6667, 1.0, 0.1088], ["Si", 0.8333, 0.3333, 0.1088], ["Si", 0.0, 0.6667, 0.1088], ["Si", 0.0, 0.1667, 0.1088], ["C", 0.1667, 0.6667, 0.1224], ["C", 0.3333, 0.0, 0.1224], ["C", 0.1667, 0.1667, 0.1224], ["C", 0.3333, 0.5, 0.1224], ["C", 0.5, 0.8333, 0.1224], ["C", 0.5, 0.3333, 0.1224], ["C", 0.6667, 0.6667, 0.1224], ["C", 0.8333, 0.0, 0.1224], ["C", 0.6667, 0.1667, 0.1224], ["C", 0.8333, 0.5, 0.1224], ["C", 0.0, 0.8333, 0.1224], ["C", 0.0, 0.3333, 0.1224], ["Si", 0.1667, 0.6667, 0.1632], ["Si", 0.3333, 0.0, 0.1632], ["Si", 0.1667, 0.1667, 0.1632], ["Si", 0.3333, 0.5, 0.1632], ["Si", 0.5, 0.8333, 0.1632], ["Si", 0.5, 0.3333, 0.1632], ["Si", 0.6667, 0.6667, 0.1632], ["Si", 0.8333, 0.0, 0.1632], ["Si", 0.6667, 0.1667, 0.1632], ["Si", 0.8333, 0.5, 0.1632], ["Si", 0.0, 0.8333, 0.1632], ["Si", 0.0, 0.3333, 0.1632], ["C", 1.0, 0.5, 0.1767], ["C", 0.1667, 0.8333, 0.1767], ["C", 0.0, 0.0, 0.1767], ["C", 0.1667, 0.3333, 0.1767], ["C", 0.3333, 0.6667, 0.1767], ["C", 0.3333, 0.1667, 0.1767], ["C", 0.5, 0.5, 0.1767], ["C", 0.6667, 0.8333, 0.1767], ["C", 0.5, 1.0, 0.1767], ["C", 0.6667, 0.3333, 0.1767], ["C", 0.8333, 0.6667, 0.1767], ["C", 0.8333, 0.1667, 0.1767], ["Si", 1.0, 0.5, 0.2176], ["Si", 0.1667, 0.8333, 0.2176], ["Si", 0.0, 0.0, 0.2176], ["Si", 0.1667, 0.3333, 0.2176], ["Si", 0.3333, 0.6667, 0.2176], ["Si", 0.3333, 0.1667, 0.2176], ["Si", 0.5, 0.5, 0.2176], ["Si", 0.6667, 0.8333, 0.2176], ["Si", 0.5, 1.0, 0.2176], ["Si", 0.6667, 0.3333, 0.2176], ["Si", 0.8333, 0.6667, 0.2176], ["Si", 0.8333, 0.1667, 0.2176], ["C", 0.1667, 0.6667, 0.2312], ["C", 0.3333, 0.0, 0.2312], ["C", 0.1667, 0.1667, 0.2312], ["C", 0.3333, 0.5, 0.2312], ["C", 0.5, 0.8333, 0.2312], ["C", 0.5, 0.3333, 0.2312], ["C", 0.6667, 0.6667, 0.2312], ["C", 0.8333, 0.0, 0.2312], ["C", 0.6667, 0.1667, 0.2312], ["C", 0.8333, 0.5, 0.2312], ["C", 0.0, 0.8333, 0.2312], ["C", 0.0, 0.3333, 0.2312], ["H", 0.1667, 0.6667, 0.2543], ["H", 0.3333, 0.0, 0.2543], ["H", 0.1667, 0.1667, 0.2543], ["H", 0.3333, 0.5, 0.2543], ["H", 0.5, 0.8333, 0.2543], ["H", 0.5, 0.3333, 0.2543], ["H", 0.6667, 0.6667, 0.2543], ["H", 0.8333, 0.0, 0.2543], ["H", 0.6667, 0.1667, 0.2543], ["H", 0.8333, 0.5, 0.2543], ["H", 0.0, 0.8333, 0.2543], ["H", 0.0, 0.3333, 0.2543], ["O", 0.8441, 0.1408, 0.809], ["Si", 0.9957, 0.6536, 0.6374], ["O", 0.6129, 0.291, 0.7987], ["O", 0.8355, 0.8708, 0.7981], ["Al", 0.6334, 0.6051, 0.6618], ["Al", 0.8762, 0.6384, 0.6987], ["Si", 0.2796, 0.1683, 0.8951], ["O", 0.2192, 0.0323, 0.9172], ["Al", 0.3378, 0.0144, 0.9424], ["O", 0.2423, 0.0386, 0.7221], ["O", 0.363, 0.1888, 0.6285], ["Al", 0.9046, 0.0202, 0.8196], ["O", 0.8562, 0.0377, 0.8549], ["Si", 0.0583, 0.7116, 0.8962], ["O", 0.85, 0.661, 0.6275], ["O", 0.1517, 0.6469, 0.8325], ["Si", 0.8222, 0.9909, 0.6401], ["Al", 0.3962, 0.7158, 0.6623], ["Al", 0.6541, 0.5626, 0.7547], ["Si", 0.4918, 0.0784, 0.8793], ["O", 0.6874, 0.1635, 0.7097], ["O", 0.6462, 0.1534, 0.8636], ["O", 0.6555, 0.3119, 0.9655], ["O", 0.9024, 0.0535, 0.9155], ["O", 0.2819, 0.3709, 0.6837], ["O", 0.9855, 0.0295, 0.7177], ["O", 0.7019, 0.9463, 0.7261], ["O", 0.3056, 0.651, 0.9631], ["Si", 0.1955, 0.8822, 0.7074], ["Al", 0.2427, 0.8322, 0.8463], ["O", 0.3996, 0.1655, 0.8741], ["O", 0.0063, 0.3301, 0.6779], ["O", 0.3578, 0.6853, 0.6265], ["O", 0.3609, 0.152, 0.7789], ["O", 0.5084, 0.184, 0.6747], ["O", 0.7975, 0.1378, 0.9646], ["O", 0.5052, 0.6471, 0.6769], ["Al", 0.8341, 0.0028, 0.9489], ["O", 0.9788, 0.7298, 0.7875], ["O", 0.3501, 0.6066, 0.7293], ["O", 0.7902, 0.979, 0.6747], ["O", 0.078, 0.5429, 0.7281], ["O", 0.7851, 0.2788, 0.9179], ["O", 0.0701, 0.9783, 0.7663], ["Al", 0.6304, 0.2988, 0.7025], ["O", 0.8664, 0.3704, 0.829], ["Si", 0.1676, 0.3916, 0.6644], ["Al", 0.407, 0.3274, 0.7513], ["Al", 0.817, 0.8843, 0.71], ["O", 0.6266, 0.4465, 0.6764], ["O", 0.1822, 0.7196, 0.9199], ["O", 0.9534, 0.7453, 0.9148], ["O", 0.9692, 0.9952, 0.6284], ["O", 0.5737, 0.0651, 0.7664], ["Si", 0.5264, 0.1822, 0.7718], ["O", 0.5065, 0.4604, 0.7787], ["O", 0.1584, 0.1864, 0.8744], ["O", 0.5336, 0.4987, 0.6296], ["Si", 0.163, 0.5895, 0.9421], ["Si", 0.3392, 0.3252, 0.9509], ["O", 0.7804, 0.7265, 0.6877], ["O", 0.4863, 0.8974, 0.6758], ["O", 0.117, 0.4504, 0.9221], ["O", 0.999, 0.5142, 0.6248], ["Al", 0.9708, 0.1283, 0.8837], ["O", 0.2261, 0.8964, 0.8119], ["O", 0.4019, 0.919, 0.8654], ["Al", 0.9052, 0.4543, 0.7481], ["Si", 0.2487, 0.6678, 0.7393], ["Al", 0.1997, 0.2733, 0.8359], ["Al", 0.1228, 0.6968, 0.7965], ["O", 0.0231, 0.5354, 0.9641], ["O", 0.1351, 0.7994, 0.6257], ["O", 0.194, 0.3176, 0.9646], ["O", 0.2474, 0.6992, 0.7726], ["O", 0.7738, 0.4968, 0.7627], ["O", 0.026, 0.7774, 0.7159], ["Si", 0.1296, 0.0821, 0.7354], ["Al", 0.0386, 0.4721, 0.8483], ["O", 0.8538, 0.684, 0.9666], ["O", 0.9638, 0.2937, 0.873], ["O", 0.4761, 0.4682, 0.9646], ["O", 0.1068, 0.3672, 0.8242], ["O", 0.1726, 0.8734, 0.9649], ["O", 0.8188, 0.131, 0.6271], ["Al", 0.5389, 0.4153, 0.8141], ["O", 0.6841, 0.8494, 0.9634], ["O", 0.1033, 0.1017, 0.8173], ["O", 0.2168, 0.5701, 0.6732], ["O", 0.7931, 0.7508, 0.7477], ["Al", 0.9545, 0.3213, 0.797], ["O", 0.4972, 0.0802, 0.9159], ["Al", 0.8003, 0.183, 0.8463], ["O", 0.9823, 0.6163, 0.6715], ["Al", 0.6569, 0.1811, 0.9428], ["O", 0.4855, 0.0188, 0.965], ["O", 0.239, 0.9119, 0.6742], ["O", 0.2871, 0.8138, 0.7216], ["Al", 0.9938, 0.8252, 0.9482], ["O", 0.6707, 0.335, 0.6259], ["O", 0.2222, 0.2495, 0.7448], ["Al", 0.5268, 0.3162, 0.647], ["Al", 0.4122, 0.009, 0.6597], ["O", 0.5354, 0.2646, 0.7397], ["O", 0.7154, 0.5402, 0.822], ["O", 0.3406, 0.1772, 0.9651], ["Al", 0.2, 0.0317, 0.7972], ["O", 0.8717, 0.2721, 0.7584], ["O", 0.5182, 0.4856, 0.7267], ["O", 0.6855, 0.839, 0.627], ["O", 0.169, 0.3516, 0.6305], ["Al", 0.7226, 0.1077, 0.7444], ["Al", 0.6527, 0.0009, 0.6929], ["Al", 0.4025, 0.5195, 0.7051], ["O", 0.9814, 0.98, 0.9649], ["Al", 0.9495, 0.3848, 0.9049], ["O", 0.1154, 0.8219, 0.8701], ["Al", 0.7973, 0.4641, 0.8025], ["Al", 0.0319, 0.4952, 0.6904], ["O", 0.994, 0.5427, 0.8822], ["Si", 0.9127, 0.8227, 0.7748], ["O", 0.3789, 0.348, 0.8318], ["O", 0.8265, 0.4536, 0.711], ["O", 0.344, 0.3117, 0.9165], ["O", 0.9819, 0.498, 0.7857], ["O", 0.4807, 0.9998, 0.6265]]}, "definitions": "The barrier for holes is the channel's valence edge less the insulator's, and that for electrons is the insulator's conduction edge less the channel's. By our own rule, the glass's valence edge passes over one filled level for every 20 anions, which in oxides usually puts it 0.2 to 0.7 eV under the highest, and with nitrogen can put it further. Its conduction edge passes over up to as many empty levels that are spread over fewer than ten atoms.", "notes_on_the_results": {"known_limit": "Against 12 measured cases on GaN and SiC, ten of this method's conduction edges were within about 0.8 eV, as often high as low. MgO's was about 3 eV too low, and that of an oxide of Al and Ti 1.5 eV too high. So a change in the barrier for electrons between insulators was no better than predicting none. "}, "run_times": ["r²SCAN and HSE06 on the channel's crystal (8 atoms): 8 s on 16 vCPUs (Intel Xeon).", "melt, quench and vibrations of the glass with PET-MAD, 6 runs (122 atoms): 1,939 to 2,261 s each on 4 vCPUs (AMD EPYC, Intel Xeon).", "r²SCAN relaxation of the glass in the DFT code, 6 runs (122 atoms): 97 to 336 s each on 16 vCPUs (AMD EPYC, Intel Xeon).", "levels of the glass in the DFT code, once with HSE06 and twice with dielectric-dependent PBE0, 6 runs (122 atoms): 254 to 381 s each on 16 vCPUs (Intel Xeon).", "melt and quench of the insulator on the channel with PET-MAD, 10 runs (294 atoms): 681 to 2,397 s each on 16 vCPUs (AMD EPYC, Intel Xeon).", "r²SCAN relaxation of the stack in the DFT code, 10 runs (390 atoms): 151 to 297 s each on 16 vCPUs (AMD EPYC, Intel Xeon)."]}